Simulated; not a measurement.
{"formula": "Li10N3Br", "space_group": "P-6m2", "property": "Pockels effect", "method": {"name": "r²SCAN perturbation theory for χ⁽²⁾, the Raman tensors, the Born charges and the vibrations at Γ, in a clamped cell at 0 K and at low optical frequency", "program": "The DFT code, with our own scripts for combining those by Veithen, Gonze and Ghosez's formula", "known_error": "In our tests of χ⁽²⁾, from which the electrons' part follows, on 17 crystals with gaps over 1.5 eV in r²SCAN, a main entry was typically 15% from the one measured with infrared light and at worst 3 times it, in NaNO₂, and small entries were far rougher."}, "notes": ["The electrons' response keeps r²SCAN's own gap, which is about 1.9 eV on its k-mesh, though a mesh can miss the band edges. The electrons' part of r doesn't rest on the vibrations, and is given for its own best directions.", "The remaining notes are on the crystal's structure and ground state.", "The gap in r²SCAN is typically 20 to 30% too narrow, by our tests."], "structure": {"cell": {"a": 7.363, "c": 3.846}, "sites": [["Li", "1a", 0, 0, 0], ["Li", "3j", 0.1653, 0.8347, 0], ["Li", "3j", 0.5547, 0.4453, 0], ["Li", "3k", 0.8415, 0.1585, 0.5], ["N", "3j", 0.8419, 0.1581, 0], ["Br", "1d", "1/3", "2/3", 0.5]], "relaxed_in": "r²SCAN", "starting_structure": "a calculated one from the Materials Project"}, "values": {"largest_r_pm_per_V": null, "largest_n3r_pm_per_V": null, "largest_n3r_over_the_permittivity_along_the_field_pm_per_V": null, "largest_electrons_part_pm_per_V": 0.15, "refractive_indices_for_light_polarised": {"across c": 2.127, "along c": 2.101}}, "ground_state": {"method": "r²SCAN", "program": "dft", "energy_above_hull_meV_per_atom": 0, "magnetic_order": "none"}, "notes_on_the_results": {"notes": ["No r is given. A polar vibration, at 18i cm⁻¹, is too near zero to tell whether the crystal would distort, since for such a vibration a real frequency under 31 cm⁻¹ can't be told from an imaginary one. That vibration's kinetic energy is 58% Br, 29% Li and 13% N."]}, "run_times": {"this_property": ["r²SCAN DFPT Raman tensors and χ⁽²⁾ with their ground state (14 atoms, 54 k-points, 112-point k-mesh for the density and further k-points of its own for the field's response): 52 s on 16 vCPUs (AMD EPYC).", "r²SCAN DFPT Γ-point phonons, permittivity and Born charges with their ground state (14 atoms, 112 k-points, further k-points of its own for the field's response): 23 s on 16 vCPUs (AMD EPYC).", "Together these used 20 vCPU-minutes."]}}